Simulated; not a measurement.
{"material": "amorphous Si₆₅Na₂₂Ba₁₃ oxide", "nominal_atomic_percent": {"Ba": 5.12, "Na": 8.66, "O": 60.63, "Si": 25.59}, "how_its_cells_were_made": "The learned potential PET-MAD-S 1.6 cooled 6 melts of about 99 atoms (starting temperature 3700 to 4200 K) at 81 to 93 K/ps, with its pressure corrected to DFT's, to 45% of their starting temperature, and then to 300 K in a few ps. VASP, in r²SCAN+rVV10 without spin, then relaxed each glass's atoms and volume at 0 K. Springs kept the hot anions from pairing. So fast a quench leaves more disorder than a real glass has, and the composition may really crystallise or unmix.", "cells": 6, "density": {"method": "The volume that VASP's r²SCAN+rVV10 gave after the learned potential's quench.", "known_error": "It was 4% from the measured density (root mean square) in 45 oxide glasses and dense films.", "g_per_cm3": 2.85}, "thermal_conductivity": {"method": "Calculated by the harmonic theory of Allen and Feldman, in r²SCAN+rVV10 without spin, by our plane-wave PAW DFT code. That relaxed each cell's atoms again at its volume, to 0.003 eV/Å, and found its force constants by perturbation theory, at 500 eV and Γ. They were interpolated to 4×4×4 wavevectors, with the long-ranged forces of the Born charges. A mode's diffusivity sums its couplings to the others by the heat flux, and we gave that sum's delta function a Gaussian's standard deviation of 1.2 to 1.3 meV, which is four spacings of the lower half of the modes. The modes have Bose–Einstein statistics, and the structure is frozen at every temperature. Anharmonicity, the long free paths of sound waves, any electrons' heat and a film's interfaces are left out.", "known_error": "It usually reads low, and it failed its check on films. For about 55 bulk oxide glasses at room temperature, it gave a median 0.8 of the measured value, and 0.65 to 1.1 for eight in ten. About a quarter of those were measured as diffusivities, which we multiplied by our own heat capacities. For 19 oxide and nitride films the median was 0.8 too, but that range was 0.5 to 1.6, and it predicted the changes between one laboratory's films no better than assuming none. In–Zn and In–Ga–Zn oxides read 0.45 to 0.75, and no oxide of Hf or Zr could be checked. Other temperatures are nearly unchecked, and the cold values can be much lower still, as Si₃N₄'s was at 100 K.", "numerical_tests": "In tests on three to fourteen oxide cells each, other k-points, a higher cutoff or HSE06 moved the value at 300 K by under 2%. Twice the atoms moved Al₂O₃'s by 2%, and SiO₂'s by −1 ± 8%. VASP's force constants, with our own sum, agreed within 3% in two cells.", "cautions": ["Some of these results are doubtful; see the notes after them."], "at_300_k_w_per_m_k": 0.64, "its_standard_error_over_the_cells": 0.02, "by_cell_at_300_k_w_per_m_k": {"1": 0.655, "2": 0.694, "3": 0.628, "4": 0.617, "5": 0.674, "6": 0.574}, "thermal_diffusivity_at_300_k_mm2_per_s": 0.355, "by_temperature_w_per_m_k": {"100 K": 0.354, "150 K": 0.466, "200 K": 0.542, "250 K": 0.598, "300 K": 0.64, "400 K": 0.7, "500 K": 0.738, "600 K": 0.763}, "notes_on_the_results": {"cautions": ["In cell 2, some interpolated modes away from Γ are imaginary, and are left out."]}}, "minimum_thermal_conductivity": {"method": "Cahill and Pohl's formula, for comparison, with the speeds of sound from Voigt's averages of VASP's r²SCAN+rVV10 elastic constants. For those a learned potential proposed how the ions follow a strain.", "known_error": "For about 75 oxides and nitrides, the value at 300 K was a median 1.0 times the measured one, and 0.7 to 1.6 for eight in ten. Such cells' Young's moduli average about a fifth under the measured ones, so the speeds are probably a tenth low.", "longitudinal_and_transverse_speeds_km_per_s": [4.55, 2.67], "at_300_k_w_per_m_k": 0.83, "at_high_temperature_w_per_m_k": 0.9}, "thermodynamics": {"method": "Our harmonic sums over the same r²SCAN+rVV10 modes of our DFT code, at constant volume.", "known_error": "They weren't checked against measurements. They leave out anharmonicity, expansion, the glass transition and the configurational entropy.", "heat_capacity_j_per_g_k": {"100 K": 0.276, "150 K": 0.398, "200 K": 0.493, "250 K": 0.571, "300 K": 0.634, "400 K": 0.728, "500 K": 0.792, "600 K": 0.834}, "vibrational_entropy_at_300_k_j_per_k_and_mole_of_atoms": 18.0, "zero_point_energy_mev_per_atom": 89.8}, "vibrations": {"method": "Our sums over the same harmonic r²SCAN+rVV10 modes and Allen–Feldman diffusivities of our DFT code, with the cells pooled. A participation ratio is 1 where all atoms share a mode's energy equally.", "known_error": "They weren't checked against measurements. In four cells of various glasses, VASP's wavenumbers agreed within about 5 cm⁻¹ (root mean square). So small a cell describes the lowest band poorly, and overstates a localised mode's participation ratio.", "columns": ["per cent of the modes", "their mean diffusivity in mm²/s", "per cent of the conductivity at 300 K", "their mean participation ratio at Γ", "per cent of the infrared intensity at Γ, by the Born charges of every cell"], "by_wavenumber_per_cm": {"0 to 100": [10.2, 0.583, 25.4, 0.22, 0.8], "100 to 200": [16.2, 0.425, 28.4, 0.34, 2.7], "200 to 300": [13.1, 0.332, 16.6, 0.38, 3.1], "300 to 400": [11.7, 0.293, 11.7, 0.41, 4.1], "400 to 500": [11.6, 0.274, 9.5, 0.43, 10.7], "500 to 600": [4.5, 0.164, 1.9, 0.33, 2.6], "600 to 700": [4.3, 0.187, 1.6, 0.3, 2.8], "700 to 800": [5.9, 0.204, 1.9, 0.25, 5.8], "800 to 900": [2.8, 0.078, 0.3, 0.14, 4.1], "900 to 1000": [5.5, 0.114, 0.6, 0.13, 25.9], "1000 to 1100": [9.0, 0.214, 1.4, 0.21, 26.5], "1100 to 1200": [4.8, 0.233, 0.6, 0.14, 9.9], "1200 to 1300": [0.4, 0.123, 0.0, 0.03, 1.0]}}, "dielectric_response": {"method": "Perturbation theory in r²SCAN+rVV10 by our DFT code, on a shifted 2×2×2 mesh, with the ions' part from the harmonic modes at Γ. One soft mode can dominate that part in a cell, so these are medians over every cell.", "known_error": "These weren't themselves checked against measurements. In 356 oxide cells both constants were a median 2% above those of a method in VASP, whose static constant erred by about 25% against measured oxides. That one was 1.6 to 1.8 times too high for five of nine films with much La or Zr, and only 0.4 to 0.6 of the four highest measured constants, those of Nb₂O₅, SrTa₂O₆, LaLuO₃ and a bismuth borate.", "electronic_dielectric_constant": 2.35, "static_dielectric_constant": 6.32, "mean_born_charges_e": {"Ba": 2.54, "Na": 1.08, "O": -1.66, "Si": 3.06}}, "run_times": ["r²SCAN+rVV10 relaxation, perturbation theory with a field and Allen–Feldman sums in our DFT code, 6 runs (97 to 103 atoms): 427 to 533 s each on 16 vCPUs (AMD EPYC)."]}